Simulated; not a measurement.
{"formula": "Y4RhCu3", "space_group": "Pmm2", "property": "optical response and colour of a metal", "method": {"name": "r²SCAN", "program": "dft", "known_error": "In our tests on 21 metals, its reflectance near 633 nm missed the measured one by 4 percentage points in the median, but by 19 to 28 in copper, TiN and AuAl₂, and in an earlier test by 38 in VN."}, "notes": ["The spectrum is that of independent particles, without local fields or spin–orbit coupling. The free electrons' damping isn't calculated, but taken as 0.1 eV. The transitions between bands are smeared by 0.1 eV, and their lifetimes, which would smooth peaks and dips, are left out.", "A reflectance is a flat surface's at normal incidence, and the colour is that of its mirror reflection in daylight. They and ε are means over polarisations. The film is free-standing and has that mean ε, and the sunlight is AM1.5G. The sphere is far smaller than the wavelength, and a value for a range is a mean over photon energy.", "r²SCAN puts the filled d bands of Cu too high, so any transitions from them begin too low, in a true metal by some tenths of an eV.", "The lowest plasmon is taken as the first energy at which ε₁ rises through zero with an ε₂ under 2, or under 5 if that zero is sharp. The strongest peak of energy loss can lie far higher. Over 8 eV ε₁ often grazes zero, so the plasmon can be many eV wide, and another zero could have counted. Its energy hasn't been tested against measurement."], "structure": {"cell": {"a": 3.781, "b": 4.399, "c": 10.318}, "sites": [["Y", "1a", 0, 0, 0], ["Y", "1b", 0, 0.5, 0.2843], ["Y", "1c", 0.5, 0, 0.5104], ["Y", "1d", 0.5, 0.5, 0.7823], ["Rh", "1a", 0, 0, 0.7245], ["Cu", "1b", 0, 0.5, 0.5699], ["Cu", "1c", 0.5, 0, 0.214], ["Cu", "1d", 0.5, 0.5, 0.0755]], "relaxed_in": "r²SCAN", "starting_structure": "a calculated one from the Alexandria database"}, "values": {"unscreened_plasma_energy_of_free_electrons_eV": 3.4, "least_unscreened_plasma_energy_over_polarisations_eV": 2.33, "polarisation_of_plasmon_and_onset": "along b", "lowest_plasmon_eV": 12.31, "interband_onset_eV": null, "reflectance_percent": {"450 nm": 48, "550 nm": 53, "633 nm": 58, "650 nm": 60}, "permittivity_at_633_nm": {"ε1": -6.6, "ε2": 14}, "interband_ε2": {"0.5 eV": 69, "0.75 eV": 53, "1 eV": 39, "1.25 eV": 29, "1.5 eV": 22, "2 eV": 13, "3 eV": 9.0, "5 eV": 5.2}, "plasmonic_quality_−ε1/ε2_at_633_nm": 0.48, "colour_CIELAB": {"L*": 78, "a*": 2, "b*": 5, "C*": 6}, "sunlight_absorbed_by_an_opaque_piece_percent": 39, "daylight_through_a_10_nm_film_percent": 34, "width_of_hyperbolic_range_eV": 0.0, "absorption_of_a_small_sphere_in_water_um2_per_um3": {"400 to 700 nm": 23, "700 to 1350 nm": 5.7}, "mean_interband_ε2_from_800_to_2500_nm": 40}, "ground_state": {"method": "r²SCAN", "program": "dft", "energy_above_hull_meV_per_atom": 3, "magnetic_order": "none"}, "notes_on_the_results": {"notes": ["The free electrons' plasma energy is 3.40 eV (3.7 along a, 3.9 along b and 2.3 along c). The plasmon is given for light polarised along b, where the crystal conducts best. That polarisation's ε₁ first rises through zero at 2.81 eV, but with an ε₂ of 9.4 that is too damped to count as a plasmon. The lowest zero that is sharp, or has little loss, is the plasmon at 12.31 eV.", "For light polarised along b, the ε₂ of the transitions between bands is already over 1 at 0.3 eV, the lowest energy that is looked at, so no onset is given. A clear window, in which it stays under 1 just above the plasmon, is looked for only where the plasmon lies under 5 eV.", "At 633 nm, by axis, ε is −9.4 + 14i along a, −2.4 + 11i along b and −8.0 + 16i along c. Depending on the polarisation, it reflects 64% along a, 49% along b and 62% along c, a contrast of 16 points by the unrounded values.", "The absorption of a small sphere of it in water has no strong, clear peak between 0.5 and 5 eV, but rises to 96 μm² per μm³ by 5 eV. The sphere's plasmon needs ε₁ near −3.5 and a small ε₂.", "From 5.90 eV to 6.91 eV, ε₁ is negative for one polarisation and positive for another, and that is the widest of several such stretches. But to count as hyperbolic it has to be larger in size than ε₂ in both, and no such range is 0.05 eV wide. Within that stretch it comes nearest at 6.60 eV, where ε is −1.0 + 3.2i along a, 0.86 + 4.7i along b and −1.5 + 3.6i along c."]}, "run_times": {"this_property": ["r²SCAN single point with independent-particle optics (8 atoms, 336 k-points, 75 empty bands): 48 min on 4 vCPUs (AMD EPYC)."]}}